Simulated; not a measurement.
{"formula": "TiMo2", "space_group": "Fmmm", "property": "orbital make-up of the electronic states", "method": {"name": "r²SCAN, with Löwdin's projections of the states", "program": "our DFT code", "known_error": "In our tests on 61 crystals, our DFT code and VASP agreed within 0.05 eV on a centre and 1 point on a share nine times in ten, but another choice of orbitals often changes a share by 10 to 60% of itself, and typically moves a centre by 0.1 eV, or by 0.3 for an early metal's d and 0.7 for a metal's p."}, "notes": ["Our DFT code projects the states on free atoms' orbitals, made orthogonal by Löwdin's method, and our own script averages over energy, so counts and shares are approximate.", "A shell's centre is the mean energy of the middle 80% of its filled states, over all its element's atoms, and its marks are the means around their 10% and 90% points. Its count includes its share of the bonds, so a formally empty shell has one too.", "Energies are from the Fermi level, and states are counted down to −17 eV. A shell may have gaps between its marks, so its centre is a mean and needn't be a level. Weight in a distant band can pull a mark far out, and the centre too.", "Densities of states are of both spins, and are converged to about 5%, except beside narrow peaks and in dips. Those at the Fermi level are averaged over about 0.1 eV, so beside a steep edge they take in its tail.", "The rest of the states lies in shells that aren't named, such as most elements' outer s, or in no orbital, as between the atoms. Most metals' empty p shells aren't projected on, so their neighbours' counts and shares take in part of that weight."], "caution": "The crystal's structure or ground state is in some doubt; see the notes after the results.", "values": {"filled_shells": {"Ti 3d": {"electrons_per_atom": 2.9, "centre_eV": -1.33, "lower_mark_eV": -3.2, "upper_mark_eV": -0.2}, "Mo 4d": {"electrons_per_atom": 5.2, "centre_eV": -2.37, "lower_mark_eV": -4.1, "upper_mark_eV": -0.7}}, "states_at_the_fermi_level_per_eV_per_atom": 0.96, "mean_states_per_eV_per_atom_in_ranges_from_the_fermi_level": {"−1.5 to 0 eV": 1.18, "−0.3 to 0 eV": 1.04, "0 to 0.3 eV": 0.91, "0 to 1.5 eV": 0.69}, "shares_at_the_fermi_level_percent": {"Ti 3d": 44, "Mo 4d": 41, "the rest": 15}, "states_at_the_fermi_level_per_eV_per_atom_of_its_element": {"Ti 3d": 1.28, "Mo 4d": 0.59}}, "structure": {"cell": {"a": 3.147, "b": 4.558, "c": 13.197}, "sites": [["Ti", "4a", 0, 0, 0], ["Mo", "8i", 0, 0, 0.3314]], "relaxed_in": "r²SCAN", "starting_structure": "a calculated one from the Alexandria database"}, "ground_state": {"method": "r²SCAN", "program": "our DFT code", "energy_above_hull_meV_per_atom": 89, "magnetic_order": "none"}, "notes_on_the_results": {"notes": ["Within 1.5 eV of the Fermi level the density of states, per eV and atom and averaged over about 0.1 eV, is highest (1.31) at −1.20 eV. Within 1.5 eV of the Fermi level it is lowest (0.53) at +1.00 eV.", "The remaining notes are on the crystal's structure and ground state.", "The crystal lies 89 meV per atom above another structure of this formula, one from OQMD in space group I4/mmm."]}, "run_times": {"this_property": ["Our DFT code, r²SCAN single point with density of states (3 atoms, 14×14×14 k-mesh, 26×26×26 k-mesh for the density of states): 17 s on 16 vCPUs (AMD EPYC)."]}}